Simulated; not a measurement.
{"formula": "BeSnN2", "space_group": "I-42d", "property": "Bader charges", "method": {"name": "r²SCAN, with Bader's analysis of the density", "program": "our DFT code", "known_error": "In our tests on over 100 crystals, our DFT code's and VASP's mean charges of an element differed by 0.01 e in the median, and by about 0.3 e at most, in perchlorates, where our DFT code's match a calculation with all the electrons."}, "notes": ["A Bader charge is not an oxidation state: in a salt it's usually smaller, and in an alloy it also counts how the atoms share the space.", "Our own script averages the atoms' charges, and gives any maximum of the density on a bond between two like atoms of a non-metal or metalloid to those atoms.", "The values leave out spin–orbit coupling.", "The remaining notes are on the crystal's structure and ground state.", "The gap in r²SCAN is typically 20 to 30% too narrow, by our tests."], "caution": "The crystal's structure or ground state is in some doubt; see the notes after the results.", "structure": {"cell": {"a": 4.433, "c": 8.963}, "sites": [["Be", "4a", 0, 0, 0], ["Sn", "4b", 0, 0, 0.5], ["N", "8d", 0.1978, 0.25, 0.125]], "relaxed_in": "r²SCAN", "starting_structure": "a calculated one from the Open Quantum Materials Database"}, "values": {"mean_charges_e": {"Be": 1.73, "Sn": 1.95, "N": -1.84}, "mean_basin_volumes_Å3": {"Be": 1.6, "Sn": 13.2, "N": 14.6}}, "ground_state": {"method": "r²SCAN", "program": "our DFT code", "energy_above_hull_meV_per_atom": 85, "magnetic_order": "none"}, "notes_on_the_results": {"notes": ["The remaining notes are on the crystal's structure and ground state.", "Another structure of this formula, one built by analogy with a form of BeSiN₂, in space group Pna2_1, lies 28 meV per atom below the crystal."]}, "run_times": {"this_property": ["Our DFT code, r²SCAN single point with Bader charges (8 atoms, 432 k-points): 12 s on 4 vCPUs (AMD EPYC)."]}}